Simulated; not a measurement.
{"formula": "Hf5Ni2Ir", "space_group": "I4/mcm", "property": "relaxed structure and formation energy", "method": {"name": "r²SCAN", "program": "our DFT code", "known_error": "On alloys and other crystals with few anions or none in our tests, it missed measured formation enthalpies by 0.05 eV per atom and volumes by 1.5% on average. Its competing phases and elements may have used any of our builds. Put on one zero, their energies agreed within 0.13 meV per atom in nine of ten, but about one magnetic run in fifty ended in another state."}, "notes": ["A learned potential took the relaxation's first steps, and DFT finished it. No distortion of lower symmetry was looked for, except any that an order of spins or orbitals brings, so the crystal may be unstable against one.", "The values with spin–orbit coupling rest on a further run, with no atom moved. All the others leave it out. In our tests on six compounds, our DFT code and VASP differed by 0.01 eV per atom on average in the coupling's effect on the formation energy.", "The hull is built from a list of measured and predicted phases of these elements, in the same method. Most of those were relaxed by a learned potential and then loosely by DFT, which in a few left the potential's cell as it was.", "In our tests the cohesive energies of 22 transition metals missed by 0.4 eV per atom on average, and a compound carries its elements' errors in proportion.", "The states at the Fermi level are averaged over about 0.1 eV.", "A label such as Hf1 counts that element's sites, in the structure's order.", "The formation energy is relative to hcp Hf, ferromagnetic fcc Ni and fcc Ir.", "Our list of phases has no other structure of this formula, so none was compared."], "structure": {"cell": {"a": 6.476, "c": 13.803}, "sites": [["Hf", "4c", 0, 0, 0], ["Hf", "16l", 0.1723, 0.6723, 0.149], ["Ni", "8h", 0.3702, 0.8702, 0], ["Ir", "4a", 0, 0, 0.25]], "relaxed_in": "r²SCAN", "before_relaxation": {"source": "a calculated one from the Alexandria database", "space_group": "I4/mcm", "cell": {"a": 6.511, "c": 13.834}, "sites": [["Hf", "4c", 0, 0, 0], ["Hf", "16l", 0.1715, 0.6715, 0.1492], ["Ni", "8h", 0.3695, 0.8695, 0], ["Ir", "4a", 0, 0, 0.25]]}}, "values": {"formation_energy_eV_per_atom": -0.513, "energy_above_hull_meV_per_atom": 41, "cohesive_energy_eV_per_atom": 6.54, "band_gap_eV": 0.0, "states_at_fermi_level_per_eV_per_atom": 0.94, "unenhanced_sommerfeld_coefficient_mJ_per_K2_per_mol_of_atoms": 2.21, "density_g_per_cm3": 13.79, "volume_Å3_per_atom": 18.09, "magnetic_order": "none", "formation_energy_with_spin_orbit_eV_per_atom": -0.524, "band_gap_with_spin_orbit_eV": 0.0, "states_at_fermi_level_with_spin_orbit_per_eV_per_atom": 0.91, "dimensions_of_bonding": 3, "is_polar": false, "nearest_neighbours_Å": {"Ni–Ni": 2.38, "Hf–Ni": 2.54, "Hf–Ir": 2.77}, "neighbours": {"Hf1": "4 Ni at 2.54 Å, 8 Hf at 3.16 Å and 2 Ir at 3.45 Å", "Hf2": "3 Ni (1 at 2.74 and 2 at 2.85 Å), 2 Ir at 2.77 Å and 10 Hf at 3.13 to 3.57 Å", "Ni": "1 Ni at 2.38 Å and 8 Hf (2 at 2.54, 2 at 2.74 and 4 at 2.85 Å)", "Ir": "10 Hf (8 at 2.77 and 2 at 3.45 Å)"}, "lowest_mixture_of_other_formulas": [{"formula": "HfNi", "space_group": "Cmcm", "share_of_atoms": 0.5, "formation_energy_eV_per_atom": -0.5, "structure_is_from": "the Materials Project"}, {"formula": "Hf2Ir", "space_group": "Pnma", "share_of_atoms": 0.375, "formation_energy_eV_per_atom": -0.812, "structure_is_from": "OQMD"}, {"formula": "Hf", "share_of_atoms": 0.125}], "energy_above_that_mixture_meV_per_atom": 41}, "notes_on_the_results": {"notes": ["No lower state came from starting with parallel or opposed spins."]}, "run_times": {"relaxation_and_ground_state": ["The learned potential PET-OMat, first guess at the structure, which DFT may not use (16 atoms): 7 s on 4 vCPUs (AMD EPYC).", "Our DFT code, r²SCAN single point, 13 runs (16 atoms): from 26 s (147 k-points, light settings) to 1.8 min (147 k-points, spin-polarised, light settings) on 4 vCPUs, summing to 13 min.", "Our DFT code, r²SCAN single point, 7 runs: from 9 s (16 atoms, 392 k-points) to 56 s (32 atoms, 64 k-points, spin-polarised, light settings) on 16 vCPUs, summing to 4.2 min.", "Our DFT code, r²SCAN relaxation (16 atoms, 147 k-points, 5 steps): 8 s on 16 vCPUs (AMD EPYC).", "Our DFT code, r²SCAN single point with band energies (16 atoms, 147 k-points, bands at 90 k-points): 30 s on 16 vCPUs (Intel Xeon).", "Our DFT code, r²SCAN single point with density of states (16 atoms, 75 k-points, 600-point k-mesh for the density of states): 8 s on 16 vCPUs (AMD EPYC).", "Our DFT code, r²SCAN+SOC single point with density of states (16 atoms, 75 k-points, 600-point k-mesh for the density of states): 1.8 min on 16 vCPUs (Intel Xeon).", "Together these used 2.7 vCPU-hours."]}}